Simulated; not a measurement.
{"formula": "BaMn2P2", "space_group": "I4/mmm", "property": "the thermal expansion, the Grüneisen parameter, and the volume and bulk modulus when warm", "method": {"name": "quasi-harmonic phonons, starting from the crystal as relaxed in r²SCAN", "program": "dft", "settings": {"functional": "PBEsol", "axes": false}, "run_in": "PBEsol", "in_general": "Phonons at a few wavevectors are calculated with the crystal pulled and pushed, after relaxing it in the chosen functional. Grüneisen's relation gives the expansion, at the volume of 0 K. Further anharmonicity and magnetic disorder are left out. For 50 simple crystals at 300 K, PBEsol and r²SCAN were typically 5–10% off measurement, and one time in ten a quarter off (Adachi, 2009; Corruccini and Gniewek, 1961; others). The DFT code gives the forces and stresses. Our own scripts take the compliance and the phonons by finite differences, and sum over the modes. Learned potentials, on structures that they relaxed, usually guide the choice of wavevectors and swelling."}, "structure": {"cell": {"a": 4.036, "c": 13.07}, "sites": [["Ba", "2a", 0, 0, 0], ["Mn", "4d", 0, 0.5, 0.25], ["P", "4e", 0, 0, 0.3544]], "relaxed_in": "r²SCAN", "starting_structure": "a measured one from the Crystallography Open Database"}, "values": {"mean_linear_thermal_expansion_at_300_K_by_PBEsol_in_10⁻⁶/K": null, "mean_linear_thermal_expansion_from_300_to_1000_K_by_PBEsol_in_10⁻⁶/K": null, "mean_Grüneisen_parameter_at_300_K_by_PBEsol": null, "thermal_pressure_coefficient_at_300_K_by_PBEsol_in_MPa/K": null, "Reuss_bulk_modulus_at_300_K_by_PBEsol_in_GPa": null, "heat_capacity_at_constant_pressure_at_300_K_by_PBEsol_in_J/(K·mol_of_atoms)": null, "volume_at_300_K_with_vibrations_by_PBEsol_in_Å³_per_atom": null, "mean_linear_thermal_expansion_at_300_K_in_the_full_quasi-harmonic_approximation_by_PBEsol_in_10⁻⁶/K": null, "share_of_the_positive_part_of_the_expansion_at_300_K_that_modes_with_a_negative_Grüneisen_parameter_cancel_by_PBEsol_in_%": null}, "notes_on_the_results": {"notes": ["Thermal expansion, quasi-harmonic to first order, in the DFT code with PBEsol, after relaxing the crystal again in that method, to 18.42 Å³ per atom (13% less than in r²SCAN). There it has lost its gap, so it is in another electronic state. Its largest moment there is 2.20 μB, where r²SCAN gave 3.70. The expansion isn't settled, since that state's volume is 13% smaller than the ground state's, so its expansion would be another crystal's.", "Structure in PBEsol: {\"group\": \"I4/mmm\", \"cell\": {\"a\": 3.834, \"c\": 12.533}, \"sites\": [[\"Ba\", \"2a\", 0, 0, 0], [\"Mn\", \"4d\", 0, 0.5, 0.25], [\"P\", \"4e\", 0, 0, 0.3496]]} Neighbours: Ba has 8 P at 3.30 Å [BaP₈ cube]. Mn has 4 P at 2.29 Å and 4 Mn at 2.71 Å [MnP₄ tetrahedron, angles 107 to 114°]. P has 4 Mn at 2.29 Å and 4 Ba at 3.30 Å. The shortest Ba–Mn distance is 3.67 Å and Ba–Ba 3.83 Å."]}, "run_times": {"this_calculation": ["PBEsol single point, 2 runs (5 atoms, spin-polarised): 4 s (100 k-points) and 10 s (972 k-points) on 4 vCPUs (AMD EPYC).", "PBEsol relaxation, 2 runs (5 atoms, spin-polarised): 8 s (200 k-points, 6 steps) and 8 s (400 k-points, 4 steps) on 4 vCPUs (AMD EPYC).", "Together these used 2.0 vCPU-minutes."]}}